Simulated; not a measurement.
{"formula": "RbLa9Ir4O24", "space_group": "I4/m", "property": "a calculation that gave no result", "of": {"calculation": "magnetocrystalline anisotropy", "settings": {"functional": "r2SCAN", "self-consistent": true}}, "method": {"name": "magnetocrystalline anisotropy, for the crystal as relaxed in r²SCAN", "program": "dft"}, "notes": ["The remaining notes are on the crystal's structure and ground state.", "The ground state's band edges weren't searched for again with spin–orbit coupling, so its gap with that may be too wide. The ground state's two gaps alone don't show whether spin–orbit coupling has inverted the bands.", "The magnetic orders were compared without spin–orbit coupling, which is strong on Ir, and can change which is lowest.", "r²SCAN can choose the wrong magnetic order, or give one to a crystal that really has none."], "caution": "The crystal's structure or ground state is in some doubt; see the notes after the results.", "structure": {"cell": {"a": 7.729, "c": 17.964}, "sites": [["Rb", "2a", 0, 0, 0], ["La", "2b", 0, 0, 0.5], ["La", "16i", 0.1824, 0.3161, 0.3552], ["Ir", "4c", 0, 0.5, 0], ["Ir", "4e", 0, 0, 0.2603], ["O", "4e", 0, 0, 0.1512], ["O", "4e", 0, 0, 0.3728], ["O", "8h", 0.2074, 0.633, 0], ["O", "16i", 0.0602, 0.7554, 0.2656], ["O", "16i", 0.0987, 0.3675, 0.0879]], "relaxed_in": "r²SCAN", "starting_structure": "a measured one from the Crystallography Open Database"}, "ground_state": {"method": "r²SCAN", "program": "dft", "energy_above_hull_meV_per_atom": 0, "magnetic_order": "antiferromagnetic"}, "notes_on_the_results": {"notes": ["The anisotropy is not settled, since with spin–orbit coupling it is left with under 0.1 eV of gap. The finest k-mesh has 16 points, with a smearing of 0.05 eV.", "The remaining notes are on the crystal's structure and ground state.", "In its magnetic order, a distortion shifts atoms by up to 0.03 Å, which is averaged out in the structure that is given.", "Without a U, the gap in r²SCAN of a compound with moments on an open d shell can be several times too narrow.", "By the formula's charges, its Ir has four 5d electrons, and in an octahedron spin–orbit coupling usually leaves such an ion with no moment (J = 0). So the real crystal may well have no moments on Ir, and no order of them. In our tests K₂OsBr₆ and Ba₂YIrO₆ kept their moments even with the coupling, though both are really non-magnetic (Warzanowski et al., doi:10.1103/PhysRevB.108.125120, 2023; and Hammerath et al., arXiv:1707.06027, 2017)."]}, "run_times": {"this_calculation": ["r²SCAN single point with force-theorem magnetic anisotropy, stopped by an error (76 atoms, 16 k-points, spin-polarised): 11 min on 16 vCPUs (AMD EPYC).", "r²SCAN single point (76 atoms, 16 k-points, spin-polarised): 3.0 min on 16 vCPUs (AMD EPYC).", "pymatgen, Ewald sums of magnetic dipoles: 1 s on 4 vCPUs (AMD EPYC).", "r²SCAN+SOC single point, 2 runs (76 atoms, 16 k-points): 34 to 75 min each on 16 vCPUs (AMD EPYC).", "Together these used 33 vCPU-hours."]}}